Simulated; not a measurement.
{"material": "amorphous Al₇₉Zr₂₁ oxynitride with 25% N", "nominal_atomic_percent": {"Al": 32.55, "N": 14.7, "O": 44.09, "Zr": 8.65}, "how_its_cells_were_made": "The learned potential PET-MAD-S 1.6 cooled 6 melts of about 101 atoms (starting temperature 3600 to 4100 K) at 79 to 91 K/ps, with its pressure corrected to DFT's, to 45% of their starting temperature, and then to 300 K in a few ps. VASP, in r²SCAN+rVV10 without spin, then relaxed each glass's atoms and volume at 0 K. Springs kept the hot anions from pairing. So fast a quench leaves more disorder than a real glass has, and the composition may really crystallise or unmix.", "cell": "Number 4 of 6. One cell's values scatter about the glass's.", "atoms_in_the_cell": {"Al": 33, "N": 15, "O": 45, "Zr": 9}, "structure": {"method": "A learned potential's quench, last relaxed in r²SCAN+rVV10 by our DFT code.", "cubic_cell_side_angstrom": 10.426, "positions_angstrom": {"Al": [[9.76, 4.15, 2.87], [6.65, 7.4, 8.12], [4.55, 7.1, 0.14], [4.29, 10.18, 4.51], [3.38, 10.16, 1.23], [4.19, 4.96, 6.49], [6.85, 4.59, 7.59], [10.2, 9.24, 0.36], [1.47, 9.55, 7.69], [9.3, 4.76, 6.29], [5.1, 9.92, 9.62], [9.78, 0.48, 8.68], [7.02, 1.87, 9.01], [2.15, 8.87, 3.57], [6.33, 10.18, 6.83], [0.94, 3.37, 0.34], [8.92, 9.6, 2.84], [7.76, 7.73, 5.25], [2.18, 4.32, 4.06], [9.79, 3.3, 8.62], [9.37, 6.06, 9.52], [10.21, 6.49, 4.11], [4.67, 2.97, 4.2], [1.98, 0.98, 9.7], [10.08, 10.02, 5.48], [6.12, 9.04, 2.07], [0.86, 2.15, 6.16], [8.31, 2.06, 6.29], [8.53, 6.98, 1.46], [3.88, 4.3, 1.55], [2.12, 6.69, 8.48], [9.65, 7.63, 7.39], [6.84, 0.99, 3.93]], "N": [[3.74, 8.2, 4.41], [5.85, 0.63, 8.41], [7.82, 8.54, 1.92], [5.65, 5.97, 7.33], [2.55, 8.12, 7.44], [10.39, 10.31, 1.93], [8.6, 1.87, 8.06], [0.25, 2.8, 1.99], [6.81, 8.46, 6.64], [1.8, 0.9, 7.18], [0.32, 1.99, 9.67], [4.55, 9.96, 6.35], [10.07, 9.43, 7.21], [10.16, 7.34, 0.56], [9.32, 6.61, 5.78]], "O": [[0.88, 7.64, 3.41], [3.38, 3.39, 3.06], [9.22, 4.1, 4.57], [5.77, 4.92, 2.43], [4.16, 1.55, 5.04], [8.13, 3.69, 2.23], [3.36, 10.11, 9.76], [3.19, 0.04, 3.1], [0.34, 6.6, 8.35], [8.9, 10.31, 10.11], [1.54, 2.75, 4.65], [5.19, 4.56, 4.88], [8.95, 6.0, 2.91], [6.31, 3.58, 8.93], [3.04, 5.27, 7.98], [4.94, 5.42, 0.04], [2.77, 7.01, 10.16], [6.65, 6.66, 4.33], [8.35, 7.31, 8.6], [5.2, 10.09, 0.98], [3.2, 5.8, 2.35], [10.2, 4.49, 9.98], [8.87, 9.06, 4.55], [6.28, 2.6, 3.69], [4.88, 3.1, 0.67], [1.12, 10.1, 4.47], [3.18, 2.17, 9.05], [7.89, 5.79, 0.28], [7.52, 3.73, 6.14], [7.48, 2.2, 0.24], [2.41, 8.66, 1.71], [2.31, 1.16, 1.08], [2.47, 4.22, 0.38], [0.11, 3.58, 6.96], [5.84, 10.01, 3.6], [4.43, 3.31, 7.11], [8.2, 0.82, 2.9], [2.98, 5.42, 5.19], [8.62, 4.81, 8.06], [0.89, 9.86, 9.44], [5.46, 8.14, 9.35], [9.77, 1.36, 5.53], [0.81, 5.15, 3.31], [5.08, 7.6, 1.8], [7.12, 0.9, 5.69]], "Zr": [[7.17, 4.56, 3.98], [3.84, 1.34, 7.18], [6.69, 4.11, 0.73], [9.16, 1.53, 1.15], [1.39, 1.26, 2.93], [4.26, 7.99, 6.46], [4.09, 3.9, 9.2], [1.58, 6.86, 1.44], [4.64, 6.48, 3.59]]}}, "density": {"method": "The volume that VASP's r²SCAN+rVV10 gave after the learned potential's quench.", "known_error": "It was 4% from the measured density (root mean square) in 45 oxide glasses and dense films.", "g_per_cm3": 3.87}, "thermal_conductivity": {"method": "Calculated by the harmonic theory of Allen and Feldman, in r²SCAN+rVV10 without spin, by our plane-wave PAW DFT code. That relaxed the cell's atoms again at its volume, to 0.003 eV/Å, and found its force constants by perturbation theory, at 500 eV and Γ. They were interpolated to 4×4×4 wavevectors, with the long-ranged forces of the Born charges. A mode's diffusivity sums its couplings to the others by the heat flux, and we gave that sum's delta function a Gaussian's standard deviation of 1.4 meV, which is four spacings of the lower half of the modes. The modes have Bose–Einstein statistics, and the structure is frozen at every temperature. Anharmonicity, the long free paths of sound waves, any electrons' heat and a film's interfaces are left out.", "known_error": "It usually reads low, and it failed its check on films. For about 55 bulk oxide glasses at room temperature, it gave a median 0.8 of the measured value, and 0.65 to 1.1 for eight in ten. About a quarter of those were measured as diffusivities, which we multiplied by our own heat capacities. For 19 oxide and nitride films the median was 0.8 too, but that range was 0.5 to 1.6, and it predicted the changes between one laboratory's films no better than assuming none. In–Zn and In–Ga–Zn oxides read 0.45 to 0.75, and no oxide of Hf or Zr could be checked. Other temperatures are nearly unchecked, and the cold values can be much lower still, as Si₃N₄'s was at 100 K.", "cautions": ["Some of these results are doubtful; see the notes after them."], "at_300_k_w_per_m_k": 1.28, "along_x_y_and_z_at_300_k_w_per_m_k": [1.23, 1.3, 1.31], "by_temperature_w_per_m_k": {"100 K": 0.493, "150 K": 0.778, "200 K": 0.998, "250 K": 1.16, "300 K": 1.28, "400 K": 1.43, "500 K": 1.52, "600 K": 1.57}, "notes_on_the_results": {"cautions": ["In this cell, halving or doubling the Gaussian changes the value at 100 K by 10%."]}}, "dielectric_response": {"method": "Perturbation theory in r²SCAN+rVV10 by our DFT code, on a shifted 2×2×2 mesh, with the ions' part from the harmonic modes at Γ. One soft mode can dominate that part in a cell.", "known_error": "These weren't themselves checked against measurements. In 356 oxide cells both constants were a median 2% above those of a method in VASP, whose static constant erred by about 25% against measured oxides. That one was 1.6 to 1.8 times too high for five of nine films with much La or Zr, and only 0.4 to 0.6 of the four highest measured constants, those of Nb₂O₅, SrTa₂O₆, LaLuO₃ and a bismuth borate.", "electronic_dielectric_constant": 3.85, "static_dielectric_constant": 12.2, "mean_born_charges_e": {"Al": 2.79, "N": -2.49, "O": -2.14, "Zr": 4.63}}, "run_times": ["r²SCAN+rVV10 relaxation, perturbation theory with a field and Allen–Feldman sums in our DFT code (102 atoms): 405 s on 16 vCPUs (AMD EPYC)."]}